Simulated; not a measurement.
{"formula": "Cu2ZnGeS4", "space_group": "I-4", "property": "point defect", "of": {"defect": "Cu on Zn's site"}, "method": {"name": "r²SCAN supercell at one k-point, searched from several starting structures in PBEsol, corrected for its size, and set against HSE06's band edges", "program": "VASP 6.6.1, with our DFT code for the band edges and the permittivity, and pydefect 0.10.1 for the correction", "known_error": "This sort of defect wasn't checked systematically, but donors' levels deeper than 0.1 eV were 0.4 eV from measured ones on average, and anion vacancies' 0.6 eV; formation energies were 0.5 eV off for Schottky and Frenkel pairs, nearly all in halides, and a like calculation of neutral oxygen vacancies was 0.8 eV off."}, "notes": ["Charges from +3 to −3 were calculated, in a supercell of 48 atoms whose images lie 9.9 Å apart. There, at one mean-value k-point, away from Γ, VASP relaxed 21 defect structures with PBEsol, and then, with r²SCAN, the best at each charge that the defect held. A relaxation stops, often at its first step in the second functional, once it is predicted to gain under 4 meV more in the first or 8 meV in the second, and that gain is counted. One that runs out of steps may have up to 50 meV left. The size correction (after Kumagai and Oba) uses a static permittivity of 10.3 to 10.7 by axis.", "Where Cu has a partly filled d or f shell, its levels are less sure, since r²SCAN misplaces such a shell.", "Only the nearest neighbours are listed, so longer bonds may be left out.", "The remaining notes are on the crystal's structure and ground state.", "r²SCAN puts Cu's and Ag's filled d levels too high, so such a compound's gap is typically 0.6 to 1.1 eV too narrow, and can close."], "caution": "Some of these results are doubtful; see the notes after them.", "values": {"host_band_gap_eV": 1.9, "stable_charges": [0, -1], "further_charges_may_be_stable": true, "transition_levels": [{"charges": "0/-1", "above_valence_band_eV": null, "below_conduction_band_eV": null}], "formation_energy_with_fermi_level_at_valence_band_top_eV": {"0": null, "-1": 0.89}, "formation_energy_with_fermi_level_in_mid_gap_eV": -0.06, "growth_for_these_energies": {"favours_the_defect": "most", "chemical_potentials_from_elements_at_0_K_eV": {"Cu": -0.49, "Zn": -1.59}, "in_equilibrium_with": ["solid Cu₃GeS₄ from Alexandria"]}, "opposite_growth": {"chemical_potentials_from_elements_at_0_K_eV": {"Cu": -0.38, "Zn": -1.36}, "in_equilibrium_with": ["elemental Ge", "solid GeS₂ from the Materials Project", "solid ZnS from the Materials Project"], "adds_to_formation_energy_eV": 0.11}, "unpaired_electrons": {"0": 1, "-1": 0}}, "structure": {"cell": {"a": 5.308, "c": 10.526}, "sites": [["Cu", "2a", 0, 0, 0], ["Cu", "2c", 0, 0.5, 0.25], ["Zn", "2b", 0, 0, 0.5], ["Ge", "2d", 0, 0.5, 0.75], ["S", "8g", 0.2423, 0.2501, 0.8729]], "relaxed_in": "r²SCAN", "starting_structure": "a calculated one from the Materials Cloud three-dimensional crystals database, as copied in the data set Massive Atomic Diversity"}, "ground_state": {"method": "r²SCAN", "program": "our DFT code", "energy_above_hull_meV_per_atom": 0, "magnetic_order": "none"}, "notes_on_the_results": {"notes": ["Aligned by the mean electrostatic potential, HSE06's valence-band top lies 0.68 eV below r²SCAN's, and its conduction-band bottom 0.18 eV above r²SCAN's, whose gap is 1.04 eV with the supercell's settings. Unless it is said below, a deep level stays put while those edges move, so its depth changes by that edge's shift.", "At a charge of 0 the hole has a wide orbital made of the band's own states, so that hole's energy is counted from the valence-band top, and moves with it from r²SCAN to HSE06. It isn't clear whether one of its orbitals shifts with a band edge from r²SCAN to HSE06, which leaves its acceptor level (between 0.18 and 0.86 eV above the valence-band top) unsettled.", "At a charge of −1, it has 4 S at 2.27 Å, where Zn had 4 S at 2.33 Å. At a charge of 0, with one unpaired electron and 36% of the atoms' spin on three Cu and one S, it has 4 S at 2.28 Å, where Zn had 4 S at 2.33 Å.", "At a charge of 0 the defect can capture an electron from the conduction-band bottom, which frees 1.73 eV. Its luminescence isn't settled, since its level (0/−1) turns on whether one of its orbitals moves with a band edge, which is in doubt, so these numbers are only for information. The atoms then move, by 0.6 amu^½ Å in mass-weighted distance, and give 0.07 eV to phonons, so the emission peaks at 1.66 eV. Of that relaxation, 0.05 eV is the correction for the cell's size, mostly for the ions' polarisation beyond it. The motion and its forces are only those within the cell. They relax too little within the cell for the phonons' energy to be told from noise, but by a classical estimate the band is 0.14 eV wide at half its height at 300 K. As it came, that energy is 32 meV, for a Huang–Rhys factor of 2.0, which is only for information. The two states' parabolas cross 10.4 eV up, which is the classical barrier to capture without light. Any error in HSE06's gap passes into these energies.", "Where this defect's charge is −3, an atom has left its site, or a carrier lies some way off, so the defect has no clear centre. The size correction's point charge is then put at whichever of several places, among the defect's parts, makes the correction largest. One point charge describes so extended a defect only roughly, so that energy and its levels are less sure.", "These numbers aren't settled, and are only for information. With the Fermi level at the valence-band top, the formation energy came out at 0.72 eV at a charge of 0. Counted from the valence-band top, the runs put the level (0/−1) at 0.17 eV.", "With the Fermi level near enough to the conduction-band bottom its energy is below zero, so it would form until it had pushed the Fermi level back.", "Any figure here that rests on the energy at a charge of −3 may be only rough. The size correction takes the defect for one point charge, which fits at least one of its states there poorly.", "At one or more charges, the potentials at the distant atoms, on which the correction for the supercell's size is aligned, disagree among themselves. So that correction is unusually uncertain there, and the values that it's likeliest to spoil aren't given."]}, "run_times": {"this_property": ["Our DFT code, r²SCAN single point (8 atoms, 75 k-points): 6 s on 4 vCPUs (AMD EPYC).", "Our DFT code, HSE06 single point with band energies (8 atoms, 5×5×5 k-mesh, bands at 1 k-point): 59 s on 16 vCPUs (AMD EPYC).", "Our DFT code, r²SCAN single point with band energies (8 atoms, 128 k-points, bands at 4 k-points): 8 s on 4 vCPUs (AMD EPYC).", "Our DFT code, r²SCAN DFPT Γ-point phonons, permittivity and Born charges with their ground state (8 atoms, 144 k-points, 9×9×9 k-mesh for the density and further k-points of its own for the field's response): 57 s on 16 vCPUs (AMD EPYC).", "pydefect, finite-size charge corrections, 26 runs: 2 to 3 s each on 4 vCPUs (AMD EPYC), summing to 63 s.", "Its runs, timed or not, include those on the perfect crystal, and any on an element, but not those behind its hull of competing phases."]}}